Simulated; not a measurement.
{"formula": "Bi6NbO12", "space_group": "R-3", "property": "phonon spectrum", "method": {"name": "harmonic phonons by finite displacements in r²SCAN", "program": "Our DFT code for the forces and phonopy 4.13 for the interpolation, with our own scripts for the force constants and sums", "known_error": "In our tests of r²SCAN, 11 of 136 crystals with a measured structure had an imaginary mode, and in 7 crystals whose lowest mode was at 20i to 73i cm⁻¹, VASP's lay within 9 cm⁻¹ of it."}, "notes": ["The force constants are from frozen waves at 4 distinct wavevectors, on a superlattice that is at least 13 Å across. The softest waves were calculated again with more k-points.", "The electrons are smeared by 0.15 eV, which weakens any anomaly that comes from the Fermi surface.", "The zone's boundary is listed only where a wave doubles the cell.", "In a metal an imaginary mode can depend on the functional: in our test on a compound without moments, one of about 70i cm⁻¹ in r²SCAN was a real 75 in PBEsol.", "The k-points can move a metal's low modes far: in our tests a denser mesh raised one by half in one metal, and made a large imaginary one real in another.", "The dispersion's lines are in the reciprocal axes of the conventional cell, and run from Γ up to the wave that doubles the primitive cell. A point with * is interpolated, which is least sure for the lowest branches, and can make a real mode imaginary.", "A negative frequency is an imaginary one.", "Wavevectors q are in the reciprocal axes of the conventional cell. After ≡ comes the shortest equivalent one.", "The vibrations are calculated without spin–orbit coupling, which can shift them with such heavy atoms."], "caution": "Some of these results are doubtful; see the notes after them.", "values": {"has_imaginary_modes": true, "most_imaginary_frequency_cm-1": -27, "most_imaginary_at": "q = (1/2, 0, 1/2)", "highest_frequency_cm-1": 743, "optical_frequencies_at_gamma_cm-1": [67, 67, 68, 68, 70, 72, 92, 95, 95, 98, 98, 121, 121, 126, 130, 131, 131, 137, 162, 163, 163, 174, 210, 210, 215, 221, 221, 230, 230, 250, 250, 251, 252, 252, 289, 289, 292, 329, 331, 331, 352, 357, 427, 461, 468, 468, 471, 485, 485, 506, 506, 524, 524, 743], "frequencies_at_zone_boundary_cm-1": {"q = (1/2, 0, 1/2)": [-27, 38, 45, 51, 52, 59, 66, 68, 77, 83, 89, 92, 95, 100, 110, 112, 124, 131, 134, 140, 147, 154, 157, 160, 172, 191, 199, 210, 211, 218, 221, 237, 249, 251, 261, 266, 275, 288, 293, 297, 322, 328, 334, 348, 366, 420, 452, 453, 458, 482, 486, 489, 504, 518, 518, 526, 736], "q = (0, 1/2, 1) ≡ (1/2, 1/2, 0)": [29, 35, 52, 56, 61, 63, 65, 70, 74, 75, 80, 86, 106, 111, 114, 119, 122, 124, 135, 135, 141, 150, 162, 164, 174, 183, 208, 219, 224, 228, 228, 233, 237, 245, 247, 269, 276, 282, 293, 298, 307, 327, 330, 357, 371, 430, 437, 464, 464, 480, 482, 495, 508, 514, 523, 527, 732], "q = (0, 0, 3/2) ≡ (0, 1, 1/2)": [40, 40, 54, 58, 58, 69, 69, 73, 76, 80, 89, 89, 101, 101, 118, 118, 135, 136, 136, 149, 149, 159, 159, 163, 174, 174, 185, 203, 203, 215, 242, 242, 251, 257, 257, 263, 263, 290, 302, 302, 318, 334, 334, 357, 381, 419, 441, 466, 466, 476, 476, 501, 515, 515, 527, 527, 730]}, "dispersion_cm-1": {"(ζ, 0, 0)": {"ζ = 0": [0, 0, 0, 67, 67, 68, 68, 70, 72, 92, 95, 95, 98, 98, 121, 121, 126, 130, 131, 131, 137, 162, 163, 163, 174, 210, 210, 215, 221, 221, 230, 230, 250, 250, 251, 252, 252, 289, 289, 292, 329, 331, 331, 352, 357, 427, 461, 468, 468, 471, 485, 485, 506, 506, 524, 524, 743], "ζ = 3/4*": [30, 37, 46, 55, 59, 64, 67, 69, 75, 82, 83, 96, 99, 106, 109, 117, 127, 130, 132, 136, 148, 153, 157, 168, 169, 190, 200, 216, 220, 223, 232, 237, 243, 245, 254, 260, 272, 283, 292, 295, 312, 330, 333, 353, 369, 433, 439, 465, 466, 477, 482, 496, 501, 512, 524, 528, 734], "ζ = 3/2": [29, 35, 52, 56, 61, 63, 65, 70, 74, 75, 80, 86, 106, 111, 114, 119, 122, 124, 135, 135, 141, 150, 162, 164, 174, 183, 208, 219, 224, 228, 228, 233, 237, 245, 247, 269, 276, 282, 293, 298, 307, 327, 330, 357, 371, 430, 437, 464, 464, 480, 482, 495, 508, 514, 523, 527, 732]}, "(ζ, ζ, 0)": {"ζ = 0": [0, 0, 0, 67, 67, 68, 68, 70, 72, 92, 95, 95, 98, 98, 121, 121, 126, 130, 131, 131, 137, 162, 163, 163, 174, 210, 210, 215, 221, 221, 230, 230, 250, 250, 251, 252, 252, 289, 289, 292, 329, 331, 331, 352, 357, 427, 461, 468, 468, 471, 485, 485, 506, 506, 524, 524, 743], "ζ = 1/3*": [28, 30, 43, 53, 60, 66, 70, 70, 75, 76, 88, 90, 98, 106, 107, 118, 123, 131, 132, 139, 145, 148, 157, 164, 171, 188, 209, 219, 222, 229, 230, 233, 239, 248, 250, 258, 276, 287, 292, 295, 319, 328, 330, 354, 366, 431, 443, 462, 466, 480, 483, 492, 505, 513, 520, 526, 736], "ζ = 1/2": [29, 35, 52, 56, 61, 63, 65, 70, 74, 75, 80, 86, 106, 111, 114, 119, 122, 124, 135, 135, 141, 150, 162, 164, 174, 183, 208, 219, 224, 228, 228, 233, 237, 245, 247, 269, 276, 282, 293, 298, 307, 327, 330, 357, 371, 430, 437, 464, 464, 480, 482, 495, 508, 514, 523, 527, 732]}, "(0, 0, ζ)": {"ζ = 0": [0, 0, 0, 67, 67, 68, 68, 70, 72, 92, 95, 95, 98, 98, 121, 121, 126, 130, 131, 131, 137, 162, 163, 163, 174, 210, 210, 215, 221, 221, 230, 230, 250, 250, 251, 252, 252, 289, 289, 292, 329, 331, 331, 352, 357, 427, 461, 468, 468, 471, 485, 485, 506, 506, 524, 524, 743], "ζ = 3/4*": [29, 29, 50, 57, 57, 60, 64, 64, 78, 86, 86, 96, 104, 104, 114, 114, 120, 129, 129, 132, 147, 167, 167, 167, 171, 186, 186, 207, 207, 216, 240, 240, 254, 254, 257, 260, 260, 275, 293, 293, 316, 332, 332, 346, 369, 426, 442, 460, 460, 484, 484, 492, 502, 502, 529, 529, 733], "ζ = 3/2": [40, 40, 54, 58, 58, 69, 69, 73, 76, 80, 89, 89, 101, 101, 118, 118, 135, 136, 136, 149, 149, 159, 159, 163, 174, 174, 185, 203, 203, 215, 242, 242, 251, 257, 257, 263, 263, 290, 302, 302, 318, 334, 334, 357, 381, 419, 441, 466, 466, 476, 476, 501, 515, 515, 527, 527, 730]}}, "density_of_states": {"bin_width_cm-1": 40, "percent_of_modes": [3, 13, 11, 12, 7, 10, 9, 6, 6, 2, 2, 6, 8, 3, 0, 0, 0, 0, 2], "percent_imaginary": 0.2}, "mean_frequency_cm-1": null, "zero_point_energy_meV_per_atom": null, "vibrational_entropy_J_per_K_mol_atoms": null, "isochoric_heat_capacity_J_per_K_mol_atoms": null}, "structure": {"cell": {"a": 10.321, "c": 9.462}, "sites": [["Bi", "18f", 0.0465, 0.2418, 0.6627], ["Nb", "3a", 0, 0, 0], ["O", "18f", 0.0412, 0.1772, 0.8824], ["O", "18f", 0.039, 0.2021, 0.3845]], "relaxed_in": "r²SCAN", "starting_structure": "a calculated one from the Alexandria database"}, "ground_state": {"method": "r²SCAN", "program": "our DFT code", "energy_above_hull_meV_per_atom": 47, "magnetic_order": "none"}, "notes_on_the_results": {"notes": ["There are imaginary modes at 1 of the 4 wavevectors that were calculated. The lowest calculated mode is 27i cm⁻¹ at q = (1/2, 0, 1/2). It has 55% of its kinetic energy on O and 44% on Bi, and moves the atoms mostly perpendicular to c. O moves furthest. So the crystal, as calculated, would distort at 0 K, unless zero-point motion prevents it. Heat can make such a structure stable, which harmonic phonons can't show.", "The sums over the modes don't count as values, since they need every mode to be real. With every imaginary mode, which is 0.2% of all, taken as a real one of the same size, the sums over the zone give a mean frequency of 244 cm⁻¹, a zero-point energy of 45.4 meV per atom, and at 298 K an entropy of 29.3 and a heat capacity of 21.6 J/(K·mol of atoms). The lowest gap in the spectrum runs from 334 to 343 cm⁻¹.", "It's calculated as a metal, without LO–TO splitting, so if the real crystal has a gap, the top of each band of modes may be too low.", "The remaining notes are on the crystal's structure and ground state.", "The ground state's Fermi level lies about 0.2 eV below a gap of about 3.1 eV, with 1 hole between them for every 19 atoms."]}, "run_times": {"this_property": ["Our DFT code, r²SCAN single point, 153 runs: from 9 s (19 atoms, 160 k-points) to 5.8 min (38 atoms, 216 k-points) on 16 vCPUs, summing to 4.1 h.", "phonopy, phonon spectrum and thermal properties from given force constants (19 atoms): 2 s on 4 vCPUs (Intel Xeon).", "phonopy, phonon density of states from given force constants (19 atoms): 2 s on 4 vCPUs (Intel Xeon).", "phonopy, phonon dispersion from given force constants (19 atoms): 1 s on 4 vCPUs (Intel Xeon).", "Together these used 66 vCPU-hours."]}}